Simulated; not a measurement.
{"formula": "Cs2HfI6", "space_group": "Fm-3m", "property": "shifts of the vibrations at Γ with pressure", "method": {"name": "harmonic modes at Γ, from force constants by displacements in r²SCAN+rVV10, in cells with 2% less and more volume, with the shape and atoms relaxed", "program": "The DFT code, with our own scripts for the modes and their slopes", "known_error": "In our tests on 14 insulators without moments, half of 62 measured slopes, all under 10 cm⁻¹ per GPa, were met within 0.4, and nine in ten within 1.1."}, "notes": ["A Grüneisen parameter is −d ln ν/d ln V, and a slope is that times the frequency over the bulk modulus, both at zero pressure and 0 K.", "Under 50 cm⁻¹ neither a Grüneisen parameter nor a slope counts as a value, since a small error in the forces can change them much.", "In our tests, two codes' Grüneisen parameters differed by up to 0.15 for lines above 170 cm⁻¹, and mostly by up to 0.4 for those from 90 to 150, and none under 90 was compared. For a line near 90 cm⁻¹ that pressure softens fast, they were −5.9 and −4.4.", "Polar modes are taken at their transverse frequencies.", "The values leave out spin–orbit coupling.", "The remaining notes are on the crystal's structure and ground state.", "The gap of a halide in r²SCAN+rVV10 is typically 25 to 35% too narrow, by our tests.", "With spin–orbit coupling a gap in r²SCAN+rVV10 is usually too narrow, so it needn't be nearer the real one than the gap without."], "caution": "Some of these results are doubtful; see the notes after them.", "values": {"highest_mode_slope_cm-1_per_GPa": 6.2, "highest_mode_gruneisen_parameter": 0.6, "least_gruneisen_parameter_of_modes_from_50_cm-1": 0.6, "modes": [{"frequency_cm-1": 19, "symmetry": "T1g", "allowed_in": "neither Raman nor infrared", "gruneisen_parameter": null, "slope_cm-1_per_GPa": null, "kinetic_energy_and_motion": "I 100%; turns HfI₆ groups"}, {"frequency_cm-1": 40, "symmetry": "T2g", "allowed_in": "Raman", "gruneisen_parameter": null, "slope_cm-1_per_GPa": null, "kinetic_energy_and_motion": "Cs 95%"}, {"frequency_cm-1": 44, "symmetry": "T1u", "allowed_in": "infrared", "gruneisen_parameter": null, "slope_cm-1_per_GPa": null, "kinetic_energy_and_motion": "Cs 76%, I 16%"}, {"frequency_cm-1": 51, "symmetry": "T2u", "allowed_in": "neither Raman nor infrared", "gruneisen_parameter": 1.4, "slope_cm-1_per_GPa": 5.0, "kinetic_energy_and_motion": "I 100%; bends HfI₆ groups"}, {"frequency_cm-1": 80, "symmetry": "T1u", "allowed_in": "infrared", "gruneisen_parameter": 0.7, "slope_cm-1_per_GPa": 4.1, "kinetic_energy_and_motion": "I 71%, Hf 27%; bends HfI₆ groups"}, {"frequency_cm-1": 82, "symmetry": "T2g", "allowed_in": "Raman", "gruneisen_parameter": 1.2, "slope_cm-1_per_GPa": 7.3, "kinetic_energy_and_motion": "I 95%; bends HfI₆ groups"}, {"frequency_cm-1": 111, "symmetry": "Eg", "allowed_in": "Raman", "gruneisen_parameter": 0.6, "slope_cm-1_per_GPa": 4.6, "kinetic_energy_and_motion": "I 100%; stretches Hf–I antisymmetrically"}, {"frequency_cm-1": 149, "symmetry": "A1g", "allowed_in": "Raman", "gruneisen_parameter": 0.7, "slope_cm-1_per_GPa": 7.6, "kinetic_energy_and_motion": "I 100%; stretches Hf–I symmetrically"}, {"frequency_cm-1": 153, "symmetry": "T1u", "allowed_in": "infrared", "gruneisen_parameter": 0.6, "slope_cm-1_per_GPa": 6.2, "kinetic_energy_and_motion": "I 50%, Hf 50%; stretches Hf–I antisymmetrically"}], "bulk_modulus_GPa": 14}, "structure": {"cell": {"a": 11.579}, "sites": [["Cs", "8c", 0.25, 0.25, 0.25], ["Hf", "4a", 0, 0, 0], ["I", "24e", 0.2456, 0, 0]], "relaxed_in": "r²SCAN+rVV10", "starting_structure": "a measured one from the Crystallography Open Database"}, "ground_state": {"method": "r²SCAN+rVV10", "program": "dft", "energy_above_hull_meV_per_atom": 0, "magnetic_order": "none"}, "notes_on_the_results": {"notes": ["The lowest frequency is too near zero to tell whether the crystal would distort, since for such a vibration a real one under 20 cm⁻¹ can't be told from an imaginary one.", "A separate calculation of its harmonic spectrum, by frozen waves, found no imaginary mode at its own wavevectors."]}, "run_times": {"this_property": ["r²SCAN+rVV10 relaxation in a fixed cell, 3 runs (9 atoms, 5×5×5 k-mesh): from 8 s (2 steps) to 10 s (3 steps) on 16 vCPUs (AMD EPYC), summing to 28 s.", "r²SCAN+rVV10 finite-difference Γ-point phonons with their ground state, 3 runs (9 atoms, 4×4×4 k-mesh): 21 to 55 s each on 16 vCPUs (Intel Xeon), summing to 1.8 min.", "Together these used 37 vCPU-minutes."]}}